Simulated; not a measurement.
{"formula": "Cs2CdSn3Se8", "space_group": "P2_12_12_1", "property": "point defect", "of": {"defect": "Al on Sn's site", "site": ["Sn", "4a", 0.2341, 0.4258, 0.9847]}, "method": {"name": "r²SCAN+rVV10 supercell at one k-point, searched from several starting structures in PBEsol, corrected for its size, and set against HSE06's band edges", "program": "VASP 6.6.1, with our DFT code for the band edges and the permittivity, and pydefect 0.10.1 for the correction", "known_error": "Twenty-four acceptors' levels were 0.26 eV from measured ones on average, and mostly too deep, and localised holes were up to 0.8 eV too deep; formation energies were 0.5 eV off for Schottky and Frenkel pairs, nearly all in halides, and a like calculation of neutral oxygen vacancies was 0.8 eV off."}, "notes": ["Charges from +1 to −1 were calculated, in a supercell of 112 atoms whose images lie 15.0 Å apart. There, at one mean-value k-point, away from Γ, VASP relaxed 13 defect structures with PBEsol, and then, with r²SCAN+rVV10, the best at each charge that the defect held. A relaxation stops, often at its first step in the second functional, once it is predicted to gain under 4 meV more in the first or 8 meV in the second, and that gain is counted. One that runs out of steps may have up to 50 meV left. The size correction (after Kumagai and Oba) uses a static permittivity taken as 7.8 to 11.7 by axis. In our DFT code's perturbation theory with r²SCAN a polar vibration is too near zero in frequency to fix the permittivity, and that vibration is taken as real and very soft. Of three sites it is on the one that is lowest at a charge of −1, by 0.00 and 0.09 eV in PBEsol. Its other charges were started only there, and on another site its levels may differ.", "Only the nearest neighbours are listed, so longer bonds may be left out.", "The remaining notes are on the crystal's structure and ground state.", "The gap in r²SCAN+rVV10 is typically 20 to 30% too narrow, by our tests."], "caution": "Some of these results are doubtful; see the notes after them.", "values": {"host_band_gap_eV": 2.02, "stable_charges": [0, -1], "further_charges_may_be_stable": true, "transition_levels": [{"charges": "0/-1", "above_valence_band_eV": 0.75, "below_conduction_band_eV": 1.27, "kind": "hole localised at the defect"}], "formation_energy_with_fermi_level_at_valence_band_top_eV": {"+1": 0.94, "0": 0.76, "-1": 1.51}, "formation_energy_with_fermi_level_in_mid_gap_eV": 0.5, "growth_for_these_energies": {"favours_the_defect": "most", "chemical_potentials_from_elements_at_0_K_eV": {"Al": -2.74, "Sn": -1.33}, "in_equilibrium_with": ["elemental Se", "solid CdSe from the Materials Project", "solid SnSe₂ from the Materials Project", "solid CsAlSe₂ from OQMD"]}, "unpaired_electrons": {"0": 1, "-1": 0}, "capture_of_a_carrier": {"charge_before": 0, "captures": "electron", "zero_phonon_line_eV": 1.27, "relaxation_energy_eV": 0.61, "mean_phonon_energy_meV": 20, "huang_rhys_factor": 30.2, "classical_barrier_to_nonradiative_capture_eV": 0.18, "emission_peak_if_radiative_eV": 0.66, "emission_width_at_300_K_eV": 0.43}}, "structure": {"cell": {"a": 7.962, "b": 12.67, "c": 18.559}, "sites": [["Cs", "4a", 0.2442, 0.1844, 0.1565], ["Cs", "4a", 0.249, 0.8787, 0.0499], ["Cd", "4a", 0.0169, 0.9978, 0.3461], ["Sn", "4a", 0.0077, 0.479, 0.6535], ["Sn", "4a", 0.2341, 0.4258, 0.9847], ["Sn", "4a", 0.2393, 0.4433, 0.3231], ["Se", "4a", 0.0088, 0.1163, 0.9499], ["Se", "4a", 0.0151, 0.107, 0.7376], ["Se", "4a", 0.0253, 0.8751, 0.2298], ["Se", "4a", 0.0337, 0.8682, 0.4587], ["Se", "4a", 0.2358, 0.6323, 0.1588], ["Se", "4a", 0.2352, 0.6239, 0.9542], ["Se", "4a", 0.2411, 0.8596, 0.8506], ["Se", "4a", 0.2411, 0.6418, 0.3546]], "relaxed_in": "r²SCAN+rVV10", "starting_structure": "a measured one from the Crystallography Open Database"}, "ground_state": {"method": "r²SCAN+rVV10", "program": "our DFT code", "energy_above_hull_meV_per_atom": 0, "magnetic_order": "none"}, "notes_on_the_results": {"notes": ["Aligned by the mean electrostatic potential, HSE06's valence-band top lies 0.27 eV below r²SCAN+rVV10's, and its conduction-band bottom 0.23 eV above r²SCAN+rVV10's, whose gap is 1.52 eV with the supercell's settings. These values leave out spin–orbit coupling, which narrows the ground state's gap by 0.08 eV. Unless it is said below, a deep level stays put while those edges move, so its depth changes by that edge's shift.", "At the level (0/−1) the hole is localised on a single Se (one with 1 Al, 1 Cd and 3 Cs neighbours). Its energy is taken from the orbital that it empties, in the distorted cell with that orbital filled, since r²SCAN would spread it out, and moves with the valence-band top from r²SCAN to HSE06. It isn't known whether the defect can turn positive, since no starting structure put a second hole into the first one's distortion.", "At a charge of −1, it has 4 Se at 2.34 to 2.43 Å, where Sn had 4 Se at 2.49 to 2.57 Å. At a charge of 0 the defect has the localised hole. 60% of its orbital is on one Se, with 24% on another Se nearby. The first Se's bond to Al, of 2.34 Å, lengthens by 0.04 Å, its bond to Cd, of 2.61 Å, lengthens by 0.08 Å, and its 3 bonds to Cs, of 3.76 to 4.02 Å, change by between −0.02 and +0.35 Å. The Se moves 0.33 Å relative to those neighbours.", "At a charge of +1 it or the atoms near it can rearrange, but the best such structure that was found misses being stable by 0.18 eV where it comes nearest: it has 4 Se at 2.38 to 2.48 Å, where Sn had 4 Se at 2.49 to 2.57 Å, and lies 0.5 Å off the site, and one Se atom has moved 1.0 Å off its site, and two Se have formed a bond of 2.42 Å.", "At a charge of 0 the defect can capture an electron from the conduction-band bottom, which frees 1.27 eV. The atoms then move, by 7.9 amu^½ Å in mass-weighted distance, and give 0.61 eV to phonons, so the emission peaks at 0.66 eV. Of that relaxation, 0.09 eV is the correction for the cell's size, mostly for the ions' polarisation beyond it. The motion and its forces are only those within the cell. By the forces that set off that motion, the phonons' mean energy is 20 meV, and so the Huang–Rhys factor is 30. That makes the band 0.26 eV wide at half its height in the cold, and 0.43 eV at 300 K. The two states' parabolas cross 0.18 eV up, which is the classical barrier to capture without light. Any error in HSE06's gap passes into these energies. Stiff modes rule the phonons' mean energy, so the Huang–Rhys factor is a lower bound. In our tests in GaN, this method's emission peaks were 0.15 to 0.9 eV too low.", "With the Fermi level less than 0.51 eV below the conduction-band bottom its energy is below zero, so it would form until it had pushed the Fermi level back."]}, "run_times": {"this_property": ["Our DFT code, r²SCAN single point, 2 runs (56 atoms): 22 s (6 k-points) and 2.6 min (24 k-points) on 16 vCPUs.", "Our DFT code, r²SCAN single point with band energies, 3 runs (56 atoms, 6 k-points): from 2.4 min (bands at 27 k-points) to 6.4 min (bands at 14 k-points) on 16 vCPUs (Intel Xeon), summing to 13 min.", "Our DFT code, HSE06 single point with band energies (56 atoms, 4 k-points, bands at 1 k-point): 24 min on 32 vCPUs (Intel Xeon).", "Our DFT code, r²SCAN single point with band energies (56 atoms, 18 k-points, bands at 4 k-points): 55 s on 16 vCPUs (AMD EPYC).", "Our DFT code, r²SCAN DFPT Γ-point phonons, permittivity and Born charges with their ground state (56 atoms, 12 k-points, 24-point k-mesh for the density and further k-points of its own for the field's response): 31 min on 16 vCPUs (AMD EPYC).", "pydefect, finite-size charge corrections, 21 runs: 2 to 8 s each on 4 vCPUs, summing to 62 s.", "Its runs, timed or not, include those on the perfect crystal, and any on an element, but not those behind its hull of competing phases."]}}